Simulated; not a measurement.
{"series": "Guests put into the same voids of amorphous Ta₇₅Si₂₅, in which only the guest changes", "guest": "Ru", "host": "amorphous Ta₇₅Si₂₅", "what": "One extra Ru atom, put in turn into each cell's roomiest void and the roomiest that lies 4.5 Å or more from that, and the lowest way that was found out of the place in which it comes to rest. That can be the site of a host atom, which it has pushed away. These are single hops, often uphill or with neighbours moving too, and not a path across the film.", "method": "Plane-wave PAW DFT in our DFT code, in neutral cells at the host's own lattice, with a Gaussian smearing of 0.1 eV and no vibrational terms. r²SCAN relaxed the atoms to about 0.025 eV/Å, and ran climbing-image elastic bands to 0.06, at the one k-point (¼, ¼, ¼) and without the program's default test that a top has only one unstable direction. Its energies are single points with a search for lower electronic states, on a shifted 2×2×2 mesh, with a smooth cutoff centred on 510 eV, and are extrapolated to no smearing. PBEsol and RPBE have the same structures, scaled to the host's volume in that functional, with no relaxation or search of their own, so a very low barrier can come out negative. They start from r²SCAN's state, or for a foreign guest from V to Ni afresh, with a moment on it.", "search": "The learned potential PET-MAD-S 1.6 let the guest fall, up to six times, to any lower state that it found within 2 Å or behind a barrier under 0.3 eV. It then pulled it in up to 16 directions until it rested in a well 2 Å or more away, and relaxed up to six of those paths. r²SCAN ran up to four of the lowest. From r²SCAN's start, another learned potential then made bands to up to 32 points around the guest, and r²SCAN ran up to three of the lowest. Where r²SCAN met a lower start, both searches proposed again from there, for up to six rounds in all. r²SCAN's lowest band from the last start that moves the guest 1.8 Å or more is given, with any that ends in a well preferred.", "definitions": "The solution energy is the cell's with the guest, less the host's and that of an atom of the guest's element. Where the host relaxed to a lower state once the guest was taken out, that state is the reference (host_settled_by_eV). The barrier is the path's top over its start, and the top over the element is the sum of those two. Any settling of the glass along the path counts in its top and end. An element's reference is its crystal, relaxed in each functional: hexagonal close-packed Ru. A rate is (kT/h) exp(−barrier/kT), with that prefactor assumed, for a guest that is already at the start. It ignores the hop back, and so is no rate of diffusion. Neighbours lie within 0.45 Å of the sum of the two covalent radii. Charges and volumes are Bader's, and are null where the program warned of unstable basins at or beside the guest, and for Be, whose charges proved erratic. Moments are Hirshfeld's, and in a host that is otherwise no magnet a small one on the cell alone may be an artefact. atoms_near lists those within 3.6 Å of the guest, by their x, y and z from it in Å. band is at the one k-point, and gives each image's distance of the guest from its start in Å, and its energy in eV. Of the other bands, an unfinished one was usually stopped as too high, so its top is no saddle, and one to no well ends under 0.05 eV below its top. band's_warnings are the program's own codes. estimated_change_at_a_relaxed_volume_eV comes from the pressures and the bulk modulus, and isn't included in any value.", "lab_check": "This missed its check. It rests on three loose measurements of Cu's activation energy, with a mark of 25% on average. The last probably includes the energy of solution, and our mean top over the element is 58% under it. We found no value that we could use for amorphous Ta–N, Ta–Si–N, Ti–Si–N, W–N or a carbide. In 32 scored cases in metallic glasses the same barrier was on average 53% off, and too low in all. So these single hops' barriers and rates shouldn't be taken for those of long-range diffusion. No solution energy was checked.", "known_errors": "Sites differ, so in nitrides and carbides a case's mean solution energy has a standard error of about 0.24 eV (34% of its typical size), and its mean barrier one of 0.23 eV (18%). In other hosts those are 0.16 eV (26%) and 0.18 eV (16%). A missed path leaves a barrier too high, and a missed site leaves a solution energy too high and usually its barrier too low. A settling of the glass that no run exposed counts as binding, and leaves a solution energy too low. The later rounds of the search lowered the first round's top by over 0.1 eV in 161 of 791 voids. In 5% of hops the motion across the top is chiefly the host's, so the barrier of the guest's own step may differ. In 15 cases, a search twice as hard from another seed moved 90 solution energies by a mean of 0.24 eV (31% of their mean size): 22 down and 14 up by over 0.1 eV, and at worst by 2.0. It moved 88 barriers by a mean of 0.29 eV (22% of their mean size): 22 down and 24 up by over 0.1 eV, and at worst by 2.5. It moved those 15 cases' mean barriers by a mean of 0.16 eV (12% of their mean size). Going from the one k-point to the mesh moved 1309 barriers of voids and vacancies by a mean of 0.05 eV (5% of their mean size), and a 3×3×3 mesh then moved 16 voids' barriers by a mean of 0.02 eV (1% of their mean size). VASP's r²SCAN, on the same structures, differed from 23 barriers by a mean of 0.005 eV (0.5% of their mean size). The test of a top's order left 13 voids' barriers unchanged, 12 of them in metallic glasses. Three more, in trial cells of nitrides, gave no comparison, as the repeat found a lower start. No larger cell was tried.", "the_host": {"cells": "3 periodic cells with no surface, chosen from four or five for a low energy and no strong Bragg peak, though so small a cell can be partly ordered or demixed. Learned potentials quenched them from the melt (NEP89, under 1 GPa, at about 4 and 60 K/ps). The learned PET-MAD-S 1.6 annealed each briefly and kept whichever of 770 or more local disturbances, swaps of unlike atoms among them, lowered it, and r²SCAN relaxed it to about zero stress. Such a glass can still settle further, and a deposited film can be more porous, less pure or crystalline.", "atoms_in_a_cell": {"Si": 25, "Ta": 75}, "in_r²SCAN_without_spin": {"density_g_cm3": 13.92, "one_cell's_rough_bulk_modulus_GPa": 210, "states_at_the_Fermi_level_per_eV_and_atom": 0.59, "mean_Bader_charges_e": {"Si": -1.31, "Ta": 0.44}}}, "over_the_voids": {"solution_energy_eV": {"count": 6, "mean": {"r²SCAN": 0.3, "PBEsol": 0.34, "RPBE": 0.27}, "r²SCAN's_range": [-0.2, 0.75], "r²SCAN's_standard_error": 0.15, "methods'_agreement_beyond_0.05_eV": {"on_each_member's_sign": {"agree": 4, "disagree": 1, "too_close_to_tell": 1}, "on_each_pair's_order": {"agree": 13, "disagree": 0, "too_close_to_tell": 2}}}, "barrier_eV": {"count": 6, "mean": {"r²SCAN": 1.07, "PBEsol": 0.99, "RPBE": 0.97}, "r²SCAN's_range": [0.46, 1.4], "r²SCAN's_standard_error": 0.16, "methods'_agreement_beyond_0.05_eV": {"on_each_member's_sign": {"agree": 6, "disagree": 0}, "on_each_pair's_order": {"agree": 13, "disagree": 0, "too_close_to_tell": 2}}}, "top_over_the_element_eV": {"count": 6, "mean": {"r²SCAN": 1.37, "PBEsol": 1.33, "RPBE": 1.24}, "r²SCAN's_range": [1.03, 1.81], "r²SCAN's_standard_error": 0.12, "methods'_agreement_beyond_0.05_eV": {"on_each_member's_sign": {"agree": 6, "disagree": 0}, "on_each_pair's_order": {"agree": 14, "disagree": 0, "too_close_to_tell": 1}}}}, "voids": [{"cell": 1, "solution_energy_eV": {"r²SCAN": 0.57, "PBEsol": 0.58, "RPBE": 0.53}, "barrier_eV": {"r²SCAN": 0.46, "PBEsol": 0.38, "RPBE": 0.38}, "top_over_the_element_eV": {"r²SCAN": 1.03, "PBEsol": 0.96, "RPBE": 0.91}, "end_over_start_eV": {"r²SCAN": 0.29, "PBEsol": 0.35, "RPBE": 0.24}, "log10_of_the_hop's_rate_per_s": {"100 °C": {"r²SCAN": 6.7, "PBEsol": 7.7, "RPBE": 7.8, "spread": 1.1}, "400 °C": {"r²SCAN": 9.7, "PBEsol": 10.3, "RPBE": 10.3, "spread": 0.6}}, "in_r²SCAN": {"start's_distance_from_the_void_Å": 1.4, "at_the_start": {"neighbours": {"Si": {"count": 2, "shortest_Å": 2.45, "mean_Å": 2.58}, "Ta": {"count": 10, "shortest_Å": 2.39, "mean_Å": 2.91}}, "charge_e": -1.25, "volume_Å³": 18.2, "moment_μB": 0.0, "atoms_near": "Ta -1.16 -0.28 2.07; Si 0.14 2.11 1.24; Ta 1.75 1.41 -0.98; Ta -0.01 -2.42 -0.98; Si 1.60 -0.82 -2.02; Ta -0.87 0.02 -2.58; Ta -2.49 -1.23 -0.52; Ta 2.16 0.68 2.07; Ta 2.74 -1.35 0.32; Ta 1.08 -2.19 2.10; Ta -2.43 2.03 0.94; Ta -0.66 3.13 -1.20; Si -2.82 1.44 -1.57"}, "host_atoms_displaced_over_1_Å_at_the_start": {}, "rise_in_the_cell's_pressure_on_insertion_GPa": 1.92, "estimated_change_at_a_relaxed_volume_eV": {"solution_energy": -0.09, "barrier": 0.01}, "at_the_top": {"neighbours": {"Si": {"count": 1, "shortest_Å": 2.38, "mean_Å": 2.38}, "Ta": {"count": 10, "shortest_Å": 2.48, "mean_Å": 2.96}}, "charge_e": -1.25, "volume_Å³": 18.8, "moment_μB": 0.0, "atoms_near": "Si -0.39 1.30 -1.95; Ta -0.08 2.37 0.75; Ta 0.12 -2.43 -0.83; Ta 2.05 -1.21 1.02; Ta -0.80 -1.88 1.81; Ta -2.62 0.80 -0.21; Ta 1.42 -0.54 -2.58; Si 2.56 1.48 0.86; Si -2.31 -2.03 -0.41; Ta -1.49 -0.90 -2.79; Ta 1.21 1.13 2.94; Ta -1.71 0.83 2.83; Ta 1.96 2.44 -1.50"}, "moving_most_across_the_top": "the guest", "at_the_end": {"neighbours": {"Si": {"count": 2, "shortest_Å": 2.45, "mean_Å": 2.46}, "Ta": {"count": 9, "shortest_Å": 2.5, "mean_Å": 2.89}}, "charge_e": -1.43, "volume_Å³": 18.8, "moment_μB": 0.0}, "jump_Å": 3.23, "neighbours_left_behind": 8, "other_atoms_that_moved_over_1_Å": [], "band": [[0.0, 0.0], [0.6, 0.31], [1.2, 0.44], [1.6, 0.14], [1.8, 0.1], [1.8, 0.41], [2.0, 0.46], [2.4, 0.63], [2.6, 0.7], [3.0, 0.64], [3.2, 0.53]], "other_bands'_tops_eV": ["0.70 (to no well)", "1.27 (unfinished)", "1.67 (unfinished)"], "moved_with_spin": false, "rise_in_the_cell's_pressure_from_start_to_top_GPa": -0.13}}, {"cell": 1, "solution_energy_eV": {"r²SCAN": 0.02, "PBEsol": 0.09, "RPBE": -0.06}, "barrier_eV": {"r²SCAN": 1.23, "PBEsol": 1.17, "RPBE": 1.14}, "top_over_the_element_eV": {"r²SCAN": 1.24, "PBEsol": 1.27, "RPBE": 1.08}, "end_over_start_eV": {"r²SCAN": 0.77, "PBEsol": 0.68, "RPBE": 0.75}, "log10_of_the_hop's_rate_per_s": {"100 °C": {"r²SCAN": -3.7, "PBEsol": -3.0, "RPBE": -2.5, "spread": 1.2}, "400 °C": {"r²SCAN": 4.0, "PBEsol": 4.4, "RPBE": 4.6, "spread": 0.6}}, "in_r²SCAN": {"start's_distance_from_the_void_Å": 1.1, "at_the_start": {"neighbours": {"Si": {"count": 3, "shortest_Å": 2.31, "mean_Å": 2.46}, "Ta": {"count": 9, "shortest_Å": 2.48, "mean_Å": 2.94}}, "charge_e": -1.36, "volume_Å³": 17.9, "moment_μB": 0.0, "atoms_near": "Si 0.74 1.35 1.73; Si -0.41 -1.78 -1.61; Ta -1.61 -1.70 0.83; Ta 1.64 0.30 -1.93; Si -2.51 0.68 -0.27; Ta -0.38 2.64 -0.35; Ta 2.57 -0.71 0.73; Ta 0.46 -1.04 2.65; Ta -1.27 0.40 -2.77; Ta -1.92 0.99 2.21; Ta 0.92 -3.27 0.12; Ta 2.49 2.48 0.09"}, "host_atoms_displaced_over_1_Å_at_the_start": {}, "rise_in_the_cell's_pressure_on_insertion_GPa": 1.92, "estimated_change_at_a_relaxed_volume_eV": {"solution_energy": -0.09, "barrier": -0.02}, "at_the_top": {"neighbours": {"Si": {"count": 4, "shortest_Å": 2.34, "mean_Å": 2.65}, "Ta": {"count": 7, "shortest_Å": 2.6, "mean_Å": 2.89}}, "charge_e": -1.12, "volume_Å³": 18.3, "moment_μB": 0.0, "atoms_near": "Si -2.08 -0.70 0.82; Si 1.54 -0.63 1.77; Ta -0.21 -1.32 -2.23; Ta 1.42 1.92 1.07; Ta -2.08 1.81 -0.01; Si 2.19 1.22 -1.42; Ta 2.36 -1.46 -0.88; Si -2.29 0.03 -1.89; Ta -0.28 1.91 -2.27; Ta -0.29 -2.66 1.52; Ta -1.00 -0.36 3.11; Si 0.45 -3.34 -0.84; Si -1.12 2.29 2.43"}, "moving_most_across_the_top": "Ta, 2.6 Å from the guest", "at_the_end": {"neighbours": {"Si": {"count": 4, "shortest_Å": 2.33, "mean_Å": 2.55}, "Ta": {"count": 8, "shortest_Å": 2.63, "mean_Å": 3.03}}, "charge_e": -1.1, "volume_Å³": 18.3, "moment_μB": 0.0}, "jump_Å": 2.06, "neighbours_left_behind": 4, "other_atoms_that_moved_over_1_Å": ["Ta 2.0"], "band": [[0.0, 0.0], [0.2, 0.22], [0.6, 0.7], [1.1, 0.72], [1.5, 0.69], [1.7, 0.59], [1.7, 0.65], [1.8, 1.07], [1.9, 1.34], [2.0, 1.09], [2.1, 0.83]], "other_bands'_tops_eV": ["1.93", "1.93 (unfinished)", "1.93 (unfinished)", "1.93 (unfinished)", "2.15 (unfinished)"], "moved_with_spin": false, "rise_in_the_cell's_pressure_from_start_to_top_GPa": 0.22}}, {"cell": 2, "solution_energy_eV": {"r²SCAN": -0.2, "PBEsol": -0.15, "RPBE": -0.18}, "barrier_eV": {"r²SCAN": 1.35, "PBEsol": 1.31, "RPBE": 1.2}, "top_over_the_element_eV": {"r²SCAN": 1.15, "PBEsol": 1.16, "RPBE": 1.02}, "end_over_start_eV": {"r²SCAN": 0.53, "PBEsol": 0.61, "RPBE": 0.53}, "log10_of_the_hop's_rate_per_s": {"100 °C": {"r²SCAN": -5.3, "PBEsol": -4.8, "RPBE": -3.4, "spread": 1.9}, "400 °C": {"r²SCAN": 3.1, "PBEsol": 3.4, "RPBE": 4.1, "spread": 1.0}}, "host_settled_by_eV": {"r²SCAN": 0.09}, "in_r²SCAN": {"start's_distance_from_the_void_Å": 0.4, "at_the_start": {"neighbours": {"Si": {"count": 4, "shortest_Å": 2.35, "mean_Å": 2.51}, "Ta": {"count": 7, "shortest_Å": 2.51, "mean_Å": 2.87}}, "charge_e": -1.28, "volume_Å³": 17.4, "moment_μB": 0.0, "atoms_near": "Si 1.75 0.17 -1.56; Si -2.37 0.44 0.21; Si 0.82 2.15 0.92; Ta -0.78 1.76 -1.61; Ta -1.28 -2.15 -0.27; Ta 2.26 -0.02 1.34; Ta -1.07 -0.24 2.48; Si 0.63 -2.16 1.64; Ta 1.69 -2.46 -0.79; Ta -0.01 -1.32 -2.93; Ta -1.58 2.62 1.46"}, "host_atoms_displaced_over_1_Å_at_the_start": {}, "rise_in_the_cell's_pressure_on_insertion_GPa": 1.63, "estimated_change_at_a_relaxed_volume_eV": {"solution_energy": -0.07, "barrier": -0.02}, "at_the_top": {"neighbours": {"Si": {"count": 3, "shortest_Å": 2.37, "mean_Å": 2.5}, "Ta": {"count": 8, "shortest_Å": 2.43, "mean_Å": 2.92}}, "charge_e": -1.3, "volume_Å³": 18.5, "moment_μB": 0.0, "atoms_near": "Si 0.56 2.30 -0.11; Ta 1.85 -1.33 0.86; Si 0.95 -1.15 -1.94; Ta -1.27 0.46 -2.27; Ta -1.88 1.66 0.83; Si -2.58 -0.61 -0.33; Ta -1.39 -1.29 1.92; Ta 1.46 1.47 -2.25; Ta 0.44 0.75 2.98; Ta -1.32 -2.97 -0.89; Ta 2.82 1.72 0.85"}, "moving_most_across_the_top": "Si, 2.4 Å from the guest", "at_the_end": {"neighbours": {"Si": {"count": 2, "shortest_Å": 2.45, "mean_Å": 2.54}, "Ta": {"count": 10, "shortest_Å": 2.54, "mean_Å": 2.99}}, "charge_e": -1.14, "volume_Å³": 18.8, "moment_μB": 0.0}, "jump_Å": 2.12, "neighbours_left_behind": 5, "other_atoms_that_moved_over_1_Å": ["Si 2.3"], "band": [[0.0, 0.0], [0.3, 0.28], [0.8, 0.79], [1.0, 1.16], [1.3, 1.39], [1.6, 1.18], [1.9, 0.72], [2.1, 0.52]], "other_bands'_tops_eV": ["1.39", "2.26 (unfinished)", "2.49 (unfinished)"], "moved_with_spin": false, "rise_in_the_cell's_pressure_from_start_to_top_GPa": 0.23}}, {"cell": 2, "solution_energy_eV": {"r²SCAN": 0.56, "PBEsol": 0.61, "RPBE": 0.54}, "barrier_eV": {"r²SCAN": 1.25, "PBEsol": 1.11, "RPBE": 1.1}, "top_over_the_element_eV": {"r²SCAN": 1.81, "PBEsol": 1.72, "RPBE": 1.64}, "end_over_start_eV": {"r²SCAN": 0.34, "PBEsol": 0.3, "RPBE": 0.3}, "log10_of_the_hop's_rate_per_s": {"100 °C": {"r²SCAN": -4.0, "PBEsol": -2.1, "RPBE": -1.9, "spread": 2.1}, "400 °C": {"r²SCAN": 3.8, "PBEsol": 4.8, "RPBE": 4.9, "spread": 1.1}}, "host_settled_by_eV": {"r²SCAN": 0.09}, "in_r²SCAN": {"start's_distance_from_the_void_Å": 0.8, "at_the_start": {"neighbours": {"Si": {"count": 3, "shortest_Å": 2.32, "mean_Å": 2.44}, "Ta": {"count": 8, "shortest_Å": 2.4, "mean_Å": 2.89}}, "charge_e": -1.39, "volume_Å³": 17.9, "moment_μB": 0.0, "atoms_near": "Si 1.14 0.07 2.02; Ta -2.00 -1.27 0.38; Si -1.66 1.76 -0.10; Ta 0.39 1.19 -2.15; Si 1.58 -1.19 -1.64; Ta 2.73 0.40 0.11; Ta 0.92 2.66 0.37; Ta 0.94 -2.67 0.65; Ta -0.92 -1.92 -2.10; Ta -0.97 1.63 2.50; Ta -0.20 -1.77 3.12"}, "host_atoms_displaced_over_1_Å_at_the_start": {}, "rise_in_the_cell's_pressure_on_insertion_GPa": 1.84, "estimated_change_at_a_relaxed_volume_eV": {"solution_energy": -0.09, "barrier": 0.0}, "at_the_top": {"neighbours": {"Si": {"count": 2, "shortest_Å": 2.35, "mean_Å": 2.66}, "Ta": {"count": 8, "shortest_Å": 2.39, "mean_Å": 2.84}}, "charge_e": -1.3, "volume_Å³": 18.8, "moment_μB": 0.0, "atoms_near": "Si -1.94 0.39 1.25; Ta 1.56 -0.31 -1.78; Ta 1.89 1.41 0.86; Ta -0.78 -2.22 0.99; Ta -1.07 1.55 -2.01; Ta -2.46 -0.89 -1.27; Si 1.64 -1.23 2.15; Ta -0.10 0.42 3.05; Ta -0.46 3.05 0.40; Si 1.49 2.37 -1.53; Ta -0.02 -3.03 -1.62"}, "moving_most_across_the_top": "the guest", "at_the_end": {"neighbours": {"Si": {"count": 3, "shortest_Å": 2.26, "mean_Å": 2.72}, "Ta": {"count": 8, "shortest_Å": 2.53, "mean_Å": 2.78}}, "charge_e": -1.5, "volume_Å³": 18.7, "moment_μB": 0.0}, "jump_Å": 2.6, "neighbours_left_behind": 6, "other_atoms_that_moved_over_1_Å": ["Si 1.8"], "band": [[0.0, 0.0], [0.3, 0.06], [0.6, 0.49], [1.1, 1.17], [1.6, 1.32], [2.0, 0.94], [2.3, 0.64], [2.6, 0.48]], "other_bands'_tops_eV": ["1.32", "1.56", "1.77", "1.56 (unfinished)", "1.56 (unfinished)", "1.77 (unfinished)"], "moved_with_spin": false, "rise_in_the_cell's_pressure_from_start_to_top_GPa": -0.02}}, {"cell": 3, "doubts": ["Some of these results are doubtful; see the notes after them."], "solution_energy_eV": {"r²SCAN": 0.75, "PBEsol": 0.8, "RPBE": 0.76}, "barrier_eV": {"r²SCAN": 0.72, "PBEsol": 0.64, "RPBE": 0.71}, "top_over_the_element_eV": {"r²SCAN": 1.47, "PBEsol": 1.44, "RPBE": 1.47}, "end_over_start_eV": {"r²SCAN": -0.45, "PBEsol": -0.53, "RPBE": -0.47}, "log10_of_the_hop's_rate_per_s": {"100 °C": {"r²SCAN": 3.1, "PBEsol": 4.2, "RPBE": 3.4, "spread": 1.1}, "400 °C": {"r²SCAN": 7.7, "PBEsol": 8.3, "RPBE": 7.9, "spread": 0.6}}, "in_r²SCAN": {"start's_distance_from_the_void_Å": 1.0, "at_the_start": {"neighbours": {"Si": {"count": 1, "shortest_Å": 2.97, "mean_Å": 2.97}, "Ta": {"count": 9, "shortest_Å": 2.42, "mean_Å": 2.75}}, "charge_e": -1.64, "volume_Å³": 19.6, "moment_μB": 0.0, "atoms_near": "Ta 1.36 -1.99 0.16; Ta -2.31 -1.00 -0.09; Ta 0.98 2.33 0.47; Ta 1.02 0.08 2.40; Ta -1.16 1.74 -1.65; Ta -1.71 1.42 1.60; Ta -0.43 -0.97 -2.60; Ta 2.03 0.49 -2.09; Si 2.91 0.42 0.40; Ta -0.89 -2.69 2.00"}, "host_atoms_displaced_over_1_Å_at_the_start": {"Ta": 1}, "rise_in_the_cell's_pressure_on_insertion_GPa": 1.87, "estimated_change_at_a_relaxed_volume_eV": {"solution_energy": -0.09, "barrier": 0.0}, "at_the_top": {"neighbours": {"Si": {"count": 1, "shortest_Å": 2.97, "mean_Å": 2.97}, "Ta": {"count": 8, "shortest_Å": 2.46, "mean_Å": 2.68}}, "charge_e": -1.56, "volume_Å³": 19.8, "moment_μB": 0.0, "atoms_near": "Ta 1.31 -2.08 0.05; Ta -2.07 -1.33 -0.29; Ta 1.03 2.21 0.42; Ta 0.99 -0.12 2.36; Ta -1.05 1.55 -1.83; Ta -1.87 1.94 1.12; Ta -0.36 -1.15 -2.70; Si 2.94 0.25 0.35; Ta 2.05 0.33 -2.14"}, "moving_most_across_the_top": "Ta, 2.9 Å from the guest", "at_the_end": {"neighbours": {"Si": {"count": 2, "shortest_Å": 2.32, "mean_Å": 2.44}, "Ta": {"count": 10, "shortest_Å": 2.44, "mean_Å": 2.96}}, "charge_e": -1.42, "volume_Å³": 18.8, "moment_μB": 0.0}, "jump_Å": 3.29, "neighbours_left_behind": 6, "other_atoms_that_moved_over_1_Å": ["Ta 1.5", "Ta 1.3", "Si 1.0"], "band": [[0.0, 0.0], [0.2, 0.18], [0.2, 0.75], [0.6, 0.68], [1.3, 0.37], [1.9, -0.52], [2.1, -0.83], [2.5, -0.37], [2.8, -0.22], [2.9, -0.41], [3.3, -0.42]], "band's_warnings": ["neb_end_point"], "other_bands'_tops_eV": ["0.75", "0.75", "0.75", "0.85", "0.92 (unfinished)", "1.16 (unfinished)"], "moved_with_spin": false, "rise_in_the_cell's_pressure_from_start_to_top_GPa": 0.03}, "notes_on_the_results": {"doubts": ["Between its ends the band dips 0.4 eV below both, so the barrier isn't that of leaving the lowest state on the way."]}}, {"cell": 3, "solution_energy_eV": {"r²SCAN": 0.11, "PBEsol": 0.11, "RPBE": 0.04}, "barrier_eV": {"r²SCAN": 1.4, "PBEsol": 1.35, "RPBE": 1.31}, "top_over_the_element_eV": {"r²SCAN": 1.51, "PBEsol": 1.46, "RPBE": 1.36}, "end_over_start_eV": {"r²SCAN": -0.4, "PBEsol": -0.36, "RPBE": -0.37}, "log10_of_the_hop's_rate_per_s": {"100 °C": {"r²SCAN": -6.1, "PBEsol": -5.3, "RPBE": -4.9, "spread": 1.2}, "400 °C": {"r²SCAN": 2.6, "PBEsol": 3.1, "RPBE": 3.3, "spread": 0.7}}, "in_r²SCAN": {"start's_distance_from_the_void_Å": 0.8, "at_the_start": {"neighbours": {"Si": {"count": 2, "shortest_Å": 2.35, "mean_Å": 2.37}, "Ta": {"count": 8, "shortest_Å": 2.51, "mean_Å": 2.75}}, "charge_e": -1.55, "volume_Å³": 18.2, "moment_μB": 0.0, "atoms_near": "Si 2.06 -0.72 0.86; Si 0.11 0.60 -2.31; Ta -0.24 -2.09 1.37; Ta 1.17 1.93 1.13; Ta -1.45 2.09 -0.58; Ta 1.12 -2.02 -1.50; Ta -1.86 -1.01 -1.78; Ta -0.97 0.90 2.57; Ta -2.72 -0.58 0.88; Ta 2.58 0.50 -1.42"}, "host_atoms_displaced_over_1_Å_at_the_start": {"Ta": 1}, "rise_in_the_cell's_pressure_on_insertion_GPa": 1.88, "estimated_change_at_a_relaxed_volume_eV": {"solution_energy": -0.09, "barrier": -0.02}, "at_the_top": {"neighbours": {"Si": {"count": 1, "shortest_Å": 2.46, "mean_Å": 2.46}, "Ta": {"count": 9, "shortest_Å": 2.4, "mean_Å": 2.84}}, "charge_e": -1.3, "volume_Å³": 18.9, "moment_μB": 0.0, "atoms_near": "Ta -1.79 -1.41 -0.75; Si 1.30 -0.39 -2.05; Ta 1.19 0.92 2.01; Ta -1.30 2.06 0.99; Ta 1.19 -2.40 -0.26; Ta 0.37 2.59 -1.23; Ta 2.87 0.28 -0.16; Ta -1.86 1.02 -2.19; Ta -2.29 -0.64 2.17; Ta 0.14 -2.04 2.53; Si 2.52 -1.33 1.78"}, "moving_most_across_the_top": "Si, 2.5 Å from the guest", "at_the_end": {"neighbours": {"Si": {"count": 1, "shortest_Å": 2.48, "mean_Å": 2.48}, "Ta": {"count": 9, "shortest_Å": 2.52, "mean_Å": 2.73}}, "charge_e": -1.51, "volume_Å³": 19.0, "moment_μB": 0.0}, "jump_Å": 2.24, "neighbours_left_behind": 4, "other_atoms_that_moved_over_1_Å": ["Si 2.6", "Ta 1.1"], "band": [[0.0, 0.0], [0.1, 0.1], [0.3, 0.34], [0.5, 0.52], [0.5, 0.75], [0.7, 0.98], [1.1, 1.22], [1.4, 1.42], [1.8, 0.93], [2.1, -0.16], [2.2, -0.46]], "other_bands'_tops_eV": ["1.55", "1.55 (unfinished)", "1.95 (unfinished)", "2.53 (unfinished)"], "moved_with_spin": false, "rise_in_the_cell's_pressure_from_start_to_top_GPa": 0.18}}], "run_times": ["a search for paths on the learned potential PET-MAD-S 1.6 (101 atoms): 5,107 s on 16 vCPUs (AMD EPYC).", "r²SCAN relaxations and elastic bands in our DFT code, for a guest in a void, 16 runs (101 atoms): 43 to 146 s each on one H200.", "searches for saddles and their ends with a learned potential, and not DFT, 6 runs (101 atoms): 28 to 81 s each on one shared H100.", "a search for paths on the learned potential PET-MAD-S 1.6, 4 runs (101 atoms): 1,503 to 2,908 s each on 4 vCPUs (AMD EPYC, Intel Xeon).", "searches for lower electronic states, and single points in r²SCAN, PBEsol and RPBE, in our DFT code, 10 runs (100 to 101 atoms): 44 to 153 s each on one H200.", "r²SCAN relaxation of an element's crystal in our DFT code (2 atoms): 12 s on 8 vCPUs (AMD EPYC).", "PBEsol relaxation of an element's crystal in our DFT code (2 atoms): 9 s on 8 vCPUs (AMD EPYC).", "RPBE relaxation of an element's crystal in our DFT code (2 atoms): 8 s on 8 vCPUs (AMD EPYC).", "searches for lower electronic states, and single points in r²SCAN, PBEsol and RPBE, in our DFT code (100 atoms): 52 s on one H100."]}